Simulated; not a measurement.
{"formula": "CrMnIr6", "space_group": "P4/mmm", "property": "magnetic moments under pressure", "method": {"name": "r²SCAN, from cells of slightly less and more volume with the shape and atoms relaxed, at 0 K", "program": "dft", "known_error": "In our tests of r²SCAN on three strongly magnetic metals, the net moment's fall with pressure was within 12% of the measured one in two of them, but three times too small in YFe₂, and in 29 crystals whose d ln m/d ln V was 1 or more, another meta-GGA found no magnetic order in half, and typically differed by a factor of two in the rest."}, "notes": ["The values leave out spin–orbit coupling.", "The remaining notes are on the crystal's structure and ground state.", "r²SCAN puts the magnetic metals Cr, Fe and Co too low in energy beside many of their compounds, so one that has been made can seem unstable, most of all where that element is among its competing phases.", "r²SCAN can give a metal moments that are too large, or that the real one lacks, and can choose the wrong order."], "values": {"log_moment_slope_with_log_volume": 1.87, "hydrostatic_bulk_modulus_GPa": 305}, "structure": {"cell": {"a": 5.388, "c": 3.808}, "sites": [["Cr", "1a", 0, 0, 0], ["Mn", "1c", 0.5, 0.5, 0], ["Ir", "2f", 0, 0.5, 0], ["Ir", "4k", 0.2477, 0.2477, 0.5]], "relaxed_in": "r²SCAN", "starting_structure": "a calculated one from the Alexandria database"}, "ground_state": {"method": "r²SCAN", "program": "dft", "energy_above_hull_meV_per_atom": 5, "magnetic_order": "ferromagnetic"}, "notes_on_the_results": {"notes": ["With 2% less and more volume (steps of 0.02 in ln V), and the shape and atoms relaxed, in the same magnetic order, the pressure changes by +6.43 and −5.79 GPa, which is a bulk modulus of 305 GPa. Each 1% of volume changes a by 0.34% and c by 0.32%.", "The integral of the spin density's size, which is 0.95 μB per atom, changes by −3.71% when squeezed and by +3.78% when stretched, so d ln m/d ln V is 1.87. The net moment changes by −0.020 and +0.023 μB per formula unit."]}, "run_times": {"this_property": ["r²SCAN relaxation in a fixed cell, 5 runs (8 atoms, 784 k-points, spin-polarised): from 11 s to 17 s (both of those: 1 step) on 16 vCPUs, summing to 71 s."]}}